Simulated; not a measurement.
{"step": "SiH2I* → SiH2* + I*", "face": "TiSi(210)", "about": "Part of a network of reactions for the thermal atomic layer deposition of TiSi on itself. The slab was cut from the crystal at rev-vdW-DF2's lattice (a = 6.520, b = 3.632, c = 4.994 Å), and is 8.2 Å thick, with its lowest 56% of atoms held and Si outermost. In rev-vdW-DF2 it had the lowest surface energy of 38 endings of 9 low-index faces that aren't polar, each in its smallest cell, at chemical potentials midway between those of the film's equilibria with its two neighbouring solids. In rev-vdW-DF2's tests of this slab with Cl, CO and an adatom, a finer k-mesh than the energies' moved an energy of adsorption by up to 0.005 eV (0.3%), a wider cell (where the site was the same) by 0.006 eV (0.4%), and more held layers by 0.03 eV (1.6%), where the percentages are of those energies' mean size.", "method": "Plane-wave PAW DFT in our DFT code. rev-vdW-DF2 made the structures and vibrations, from starts that learned potentials proposed, and r²SCAN+rVV10, optB88-vdW and RPBE are single points on those structures. optB88-vdW is close kin to rev-vdW-DF2, so their agreement shows little, and RPBE has no dispersion, so it binds large fragments too weakly. A star marks what is adsorbed. Each fragment is alone in its cell on a clean face, where a film that grows is crowded and rough. Energies are electronic, with no zero-point energy unless they say so. The slab is Ti32Si32, with its lowest 36 atoms held, in a cell of 0.97 nm² by 25 Å, with a dipole correction. Its k-mesh is 2×2 shifted for structures and 3×3 shifted for energies, which are extrapolated from a Gaussian smearing of 0.2 eV. Each energy had a search for lower electronic states. rev-vdW-DF2's also tested for a magnet, and the other methods have spin only where it found one. Wavenumbers are with the slab held still, so by the reduced mass the stretch of a bond to one of its atoms is too low, by up to about half where that atom is much the lighter. Reactants and products are each at their lowest found, and apart, from runs that aren't among those timed here. Atoms count as bonded within 1.22 times the sum of their covalent radii plus 0.1 Å, and hollows of different stacking aren't told apart.", "search": "The learned potential PET-MAD began 18 scans and 40 guesses with the bonds half made, and refined the lowest, which it also tried at 24 other places. Another learned potential climbed from 32 copies of the lowest tops. DFT tried 2 of the lowest paths, and a lower one may exist. Moves between sites and conformers are taken to be faster than the step. One calculator jumped between all these structures, which is the likely cause of any warning on its trajectory's energy.", "known_errors": ["Against 15 barriers of small molecules on Ru, Rh, Ir and NiAl, derived from measurements (three are those of functionals that match molecular beams, one of them RPBE), the mean absolute error was 0.41 eV (46% of the mean size) in rev-vdW-DF2, 0.50 (55%) in r²SCAN+rVV10, 0.35 (39%) in optB88-vdW and 0.16 (18%) in RPBE. On average rev-vdW-DF2 put the 7 from the gas 0.56 eV (77%) too low, the 5 splittings on the surface 0.29 eV (31%) too low and the 3 recombinations 0.28 eV (22%) too high. In rev-vdW-DF2, 29 differences between them of over 0.2 eV (0.87 on average) were 58% off, and 86% had the right sign. So rev-vdW-DF2 missed our pass mark (0.2 eV and 25%, with differences under 50% off and 85% right in sign). RPBE met it. Trends between faces are barely tested. No measured case had a halogen, a precursor or a large ligand, or was on Mo or a silicide.", "A random 162 steps were searched again on PET-MAD alone, about three times as hard and from another seed. In rev-vdW-DF2 its top was over 0.1 eV lower (about 14% of a typical barrier) in 24, and that much higher in 11. Only 10 of the lower ones were converged saddles that lead to the products, and those were at most 0.5 eV lower.", "As a test of the program alone, VASP made r²SCAN+rVV10 single points on the same structures for 1099 steps of smaller fragments without spin. Its barriers differed from our DFT code's by a mean 0.004 eV (0.6% of their mean size), and by at most 0.03."], "outcome": "The top is a saddle that was converged on DFT's forces, with a negative curvature along its mode. DFT relaxations from its two sides gave the structures before and after it. Those could stop at 0.05 eV/Å, so either may be a shelf and no true minimum.", "top_above_the_reactants_eV": {"rev-vdW-DF2": 0.08, "r²SCAN+rVV10": 0.09, "optB88-vdW": 0.08, "RPBE": 0.16, "range": "0.08 eV, 78% of their mean size (0.01 eV without RPBE)"}, "reaction_energy_eV": {"rev-vdW-DF2": -0.07, "r²SCAN+rVV10": -0.07, "optB88-vdW": -0.05, "RPBE": 0.0, "range": "0.07 eV, of values near zero (0.02 eV without RPBE)", "signs": "too near zero to tell"}, "rates": {"about": "By transition-state theory, at kT/h over the highest in free energy of the top and the two sides, with no tunnelling, diffusion or count of equivalent paths. Where two fragments meet, a constant is per site, and is to be multiplied by both coverages. The adsorbate's atoms vibrate harmonically on a rigid slab, with imaginary modes and those under 50 cm⁻¹ raised to that, which understates the entropy of what is loosely bound.", "°C": [200, 300, 400], "forward": {"rev-vdW-DF2_zero_point_change_to_the_top_eV": -0.01, "rev-vdW-DF2_prefactor_over_the_top_at_300_°C_per_s": "1.5e+12", "log10_rate_constant_per_s": {"rev-vdW-DF2": [11.4, 11.6, 11.7], "r²SCAN+rVV10": [11.3, 11.5, 11.6], "optB88-vdW": [11.4, 11.5, 11.6], "RPBE": [10.6, 10.9, 11.1], "range": [0.8, 0.7, 0.6], "range_without_RPBE": [0.1, 0.1, 0.1]}}, "backward": {"rev-vdW-DF2_zero_point_change_to_the_top_eV": -0.01, "rev-vdW-DF2_prefactor_over_the_top_at_300_°C_per_s": "1.8e+12", "log10_rate_constant_per_s": {"rev-vdW-DF2": [10.8, 11.0, 11.2], "r²SCAN+rVV10": [10.6, 10.9, 11.1], "optB88-vdW": [11.0, 11.2, 11.4], "RPBE": [10.7, 11.0, 11.2], "range": [0.4, 0.3, 0.3], "range_without_RPBE": [0.4, 0.3, 0.3]}}}, "in_rev-vdW-DF2": {"apart": {"SiH2I*": "Si to 1 Si and 2 Ti; H to 1 Ti; I to 1 Ti", "I*": "I to 2 Ti", "SiH2*": "Si to 1 Si and 2 Ti; H to 1 Ti"}, "along_the_path": {"before": {"eV_against_the_top_on_the_structures_mesh": -0.08, "parting_Si1–I4_Å": 2.78, "bonded": "Si to 1 Si and 2 Ti; H to 1 Ti; I to 1 Ti"}, "top": {"eV_against_the_top_on_the_structures_mesh": 0.0, "parting_Si1–I4_Å": 3.67, "bonded": "Si to 1 Si and 2 Ti; H to 1 Ti; I to 1 Ti"}, "after": {"eV_against_the_top_on_the_structures_mesh": 0.0, "parting_Si1–I4_Å": 3.87, "bonded": "Si to 1 Si and 2 Ti; H to 1 Ti; I to 2 Ti"}}, "at_the_top": {"bonds_to_the_slab_Å": {"Si1–Si(s)": [2.43], "Si1–Ti(s)": [2.47, 2.71], "H2–Ti(s)": [1.94], "I4–Ti(s)": [2.76]}, "own_bonds_Å": {"Si1–H2": 1.61, "Si1–H3": 1.5}, "bader_charge_e": -0.77, "bader_charges_e": {"Si1": 0.97, "H2": -0.64, "H3": -0.61, "I4": -0.48}, "work_function_eV": {"clean": 4.59, "with_it": 4.81}, "d_band_centre_of_the_bonded_atoms_when_clean_eV": 1.03, "largest_move_of_a_slab_atom_Å": 0.19, "wavenumbers_cm-1": "6 36 105 135 186 292 427 493 612 1220 1541 2088", "structure_Å": "Si1 0.00 0.00 1.39; H2 -0.78 -1.40 1.49; H3 0.42 0.05 2.83; I4 -3.38 1.18 2.20; Ti(s) 0.11 1.08 -0.83; Ti(s) -0.50 -2.05 -0.31; Si(s) 1.75 -0.87 -0.06; Ti(s) -2.77 2.32 -0.24"}}, "doubts": ["Some of these results are doubtful; see the notes after them."], "notes_on_the_results": {"doubts": ["On a rigid slab the saddle has no imaginary mode, so its lowest one is left out of the rates."]}, "run_times": ["a search for a fragment's poses with the learned potential PET-MAD (68 atoms): 133 s on 16 vCPUs (AMD EPYC).", "a search for a step's saddles with the learned potential PET-MAD (68 atoms): 511 s on 16 vCPUs (Intel Xeon).", "rev-vdW-DF2 search for a saddle and its ends in our DFT code, with the learned potential PET-MAD choosing the steps, 2 runs (68 atoms): 121 to 487 s each on 16 vCPUs (AMD EPYC).", "rev-vdW-DF2 relaxation of a slab in our DFT code (64 atoms): 52 s on 16 vCPUs (Intel Xeon).", "rev-vdW-DF2 single point on a slab in our DFT code, with a search for lower electronic states, 3 runs (64 to 68 atoms): 60 to 674 s each on 16 vCPUs (AMD EPYC, Intel Xeon).", "r²SCAN+rVV10 single point on a slab in our DFT code, with a search for lower electronic states, 2 runs (64 to 68 atoms): 89 to 346 s each on 16 vCPUs (AMD EPYC, Intel Xeon).", "optB88-vdW single point on a slab in our DFT code, with a search for lower electronic states, 2 runs (64 to 68 atoms): 63 to 72 s each on 16 vCPUs (AMD EPYC, Intel Xeon).", "RPBE single point on a slab in our DFT code, with a search for lower electronic states, 2 runs (64 to 68 atoms): 32 to 38 s each on 16 vCPUs (Intel Xeon).", "searches for saddles and their ends with a learned potential, and not DFT (68 atoms): 19 s on one shared H100.", "rev-vdW-DF2 force constants of an adsorbate by finite differences in our DFT code (68 atoms): 233 s on 16 vCPUs (AMD EPYC)."]}